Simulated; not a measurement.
{"formula": "PaTi6Sn4", "space_group": "R-3m", "property": "Bader charges", "method": {"name": "r²SCAN, with Bader's analysis of the density", "program": "our DFT code", "known_error": "In our tests on over 100 crystals, our DFT code's and VASP's mean charges of an element differed by 0.01 e in the median, and by about 0.3 e at most, in perchlorates, where our DFT code's match a calculation with all the electrons."}, "notes": ["Sites are numbered by element in the order of the structure's list, and are given only where an element's atoms differ by 0.05 e or more.", "A Bader charge is not an oxidation state: in a salt it's usually smaller, and in an alloy it also counts how the atoms share the space.", "Our own script averages the atoms' charges, and gives any maximum of the density on a bond between two like atoms of a non-metal or metalloid to those atoms.", "Electrons between the atoms, as in an electride, count as an atom's unless the density has a maximum there.", "The values leave out spin–orbit coupling.", "The remaining notes are on the crystal's structure and ground state.", "Few compounds of Pa have been made, so a missing competing phase is likelier than usual.", "A partly filled 5f shell has several states in r²SCAN, and a calculation can end in one that is up to 0.1 eV per atom above the lowest, with another gap and another ranking of the magnetic orders. In our tests, r²SCAN's volumes for metals with moments on uranium, plutonium or americium ran from 6% too small to 15% too large.", "The ground state's moments on protactinium are the spins alone, without the orbital moments that spin–orbit coupling brings. The real moments on protactinium, and their order, may be quite different, and in many such metals they vanish.", "DFT can miss strong correlation in the 5f bands of protactinium, so the real states at the Fermi level may be quite different.", "r²SCAN can give a metal moments that are too large, or that the real one lacks, and can choose the wrong order."], "structure": {"cell": {"a": 5.786, "c": 23.007}, "sites": [["Pa", "3a", 0, 0, 0], ["Ti", "18h", 0.1609, 0.8391, 0.4368], ["Sn", "6c", 0, 0, 0.1307], ["Sn", "6c", 0, 0, 0.3319]], "relaxed_in": "r²SCAN", "starting_structure": "a guess, made by putting other elements into another crystal's structure, and relaxing or resizing it with learned potentials"}, "values": {"mean_charges_e": {"Pa": 1.34, "Ti": 0.82, "Sn": -1.57}, "charges_of_unlike_sites_e": {"Sn1": -1.76, "Sn2": -1.38}, "mean_basin_volumes_Å3": {"Pa": 23.8, "Ti": 13.9, "Sn": 28.7}}, "ground_state": {"method": "r²SCAN", "program": "our DFT code", "energy_above_hull_meV_per_atom": 0, "magnetic_order": "ferrimagnetic"}, "run_times": {"this_property": ["Our DFT code, r²SCAN single point with Bader charges (11 atoms, 500 k-points, spin-polarised): 65 s on 16 vCPUs (Intel Xeon)."]}}